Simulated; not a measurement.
{"material": "amorphous SiO₂/largely crystalline HfO₂ with an oxide layer of 75% Ba and 25% Tb", "family": "dipole layers between amorphous silica and largely crystalline hafnia", "design": {"dopant": "Tb", "codopant": "Ba", "share": 75}, "added_cations_1e14_per_cm2": {"Ba": 5.44, "Tb": 1.81}, "method": "Learned potentials made this structure. NEP89 quenched the two films, and PET-MAD relaxed them, and then, with every mass set to 25 u, melted the middle of the stack at 5000 K, held it at 3200 K for 4.5 ps, cooled it to 1400 K in 9 ps and then to 100 K, and relaxed it. r²SCAN in our DFT code at 500 eV (PAW, Γ point, dipole correction) then relaxed it for up to 12 steps, towards 0.12 eV/Å. Atoms tagged 0 stayed where the potentials put them, and those tagged 2 moved as one body. The undoped stacks' and crystalline oxides' values were calculated beforehand in our DFT code, with the same PAW files. A threshold shift is the vacuum step of a blank, which is the same stack with a layer of HfO₂, less this stack's. The learned potential is poor for open 4f shells, so it melted Y in place of Tb, and only the DFT relaxation tells the two apart. There Tb is trivalent, with its 4f electrons held in the core, so their levels are left out of the gap.", "check_against_measurements": "This method missed its check: for six elements, differences between mean shifts were 0.32 V off, where 0.25 was allowed and predicting no change gives 0.44. That supports a large change's direction, and not its size. The other quantities are unchecked. No measured shift was compared for Ba. No measured shift was compared for Tb.", "limits": "There is no silicon channel, gate metal or fixed charge, and the layer was put at the interface by hand. The potentials have no explicit long-range electrostatics. PET-MAD's energies favour large dipoles more than r²SCAN's do, so it probably exaggerates differences between layers. The slab's free faces can set its gap. The melt's height is fixed by an assumed volume for each oxide, which the added thickness mostly repeats.", "note": "This is one small glass. Its step scatters from glass to glass by 0.6 to 1.2 V, depending on the layer, so only the mean of many is a prediction. A state's shares are as our DFT code divides it among the atoms, and another division would give other shares.", "caution": "Some of these results are doubtful; see the notes after them.", "zero_of_the_shifts": "The blank only adds HfO₂ to HfO₂, which should shift nothing, yet its vacuum step lies 0.26 ± 0.05 V from that of the stack with no layer, for an unknown cause. So the zero of these shifts is unsure by about that much, and those from the blank were mostly more negative than the measured ones.", "threshold_shift_of_all_cells_V": {"mean": -1.059, "standard_error": 0.084, "cells": 127, "mean_from_the_stack_with_no_layer": -0.798}, "r2SCAN": {"vacuum_step_hafnia_less_silica_eV": -0.698, "slab_gap_eV": 3.982, "highest_filled_state_shares": {"O": 0.93, "Si": 0.0, "Hf": 0.01, "Ba": 0.04, "Tb": 0.02}, "lowest_empty_state_shares": {"O": 0.5, "Si": 0.02, "Hf": 0.4, "Ba": 0.08, "Tb": 0.0}, "threshold_shift_V": -1.208, "largest_force_left_eV_per_angstrom": 0.099, "dopants": {"Ba": {"effective_coordination_number": 4.92, "oxygen_bond_angstrom": 2.674, "share_of_its_oxygens_on_Si": 0.29, "share_of_its_oxygens_on_Hf": 0.67}, "Tb": {"effective_coordination_number": 4.98, "oxygen_bond_angstrom": 2.288, "share_of_its_oxygens_on_Si": 0.7, "share_of_its_oxygens_on_Hf": 0.2}}, "Si_O_Si_bridges": 44, "oxygens_on_one_Si": 8, "O_O_bonds": 0}, "structure_from_the_learned_potentials": {"cell_angstrom": [10.5, 10.5, 30.0], "elements": "O O O O O Si O Si O O O O Si O Si O Si O Si O O O O Si O Si Si Si O Si O O O Si O Si Si O Si Si O O Si O O Si O Si O O O O O O O Si Si O O O O Si O O O O O O Si O O Si O Hf O O O O Hf Hf O O Hf O O Hf O O Hf O Hf O O O O O Hf O Hf O O O O O O O Hf O O O Hf Hf Hf O O Hf O Hf Hf O O O Hf Hf Hf O O O O O O Hf Hf Hf O O Hf O O O O O O Hf O O Ba Ba O Ba O Tb O O Ba O Ba O Ba Tb O", "tags": "00010111010101100110000000010110111000000010110111001100010111111011110112222121121122112121222212112222122121122112121222111122211211121111121211111111111111111", "positions_angstrom": [[1.98, 3.914, 8.152], [7.871, 2.614, 8.27], [5.545, 5.747, 6.774], [5.188, 8.185, 10.621], [4.013, 0.08, 6.193], [2.057, 1.214, 12.351], [3.153, 4.404, 10.746], [2.112, 5.632, 11.031], [9.98, 6.447, 5.392], [5.47, 1.925, 13.569], [4.756, 4.007, 8.541], [6.183, 0.486, 11.589], [0.583, 4.335, 8.881], [7.381, 9.494, 10.003], [4.195, 7.596, 13.912], [0.914, 9.46, 9.131], [7.845, 2.907, 6.655], [1.067, 0.158, 13.084], [2.041, 0.007, 9.706], [8.814, 4.104, 6.133], [8.344, 1.584, 5.819], [6.611, 7.559, 8.451], [1.002, 4.284, 5.738], [5.262, 9.753, 6.81], [1.362, 9.98, 6.617], [8.335, 0.04, 6.341], [10.143, 5.045, 6.232], [6.387, 3.209, 13.99], [5.351, 8.254, 6.186], [6.043, 5.631, 12.387], [6.587, 3.15, 15.553], [2.798, 0.661, 8.445], [7.749, 3.051, 13.064], [7.716, 0.1, 11.177], [1.67, 2.6, 13.078], [9.176, 7.733, 6.03], [5.084, 4.227, 6.972], [10.095, 8.07, 7.327], [2.203, 3.553, 6.564], [0.196, 9.522, 7.682], [6.27, 3.27, 6.404], [4.989, 9.603, 8.397], [5.056, 1.535, 12.017], [9.394, 0.018, 7.597], [8.576, 1.326, 10.476], [4.635, 4.103, 10.183], [2.123, 1.965, 6.259], [3.626, 8.205, 11.055], [8.572, 10.286, 12.505], [5.588, 5.255, 10.869], [6.756, 10.362, 6.681], [8.835, 9.25, 5.412], [2.845, 6.952, 10.391], [4.8, 8.742, 14.876], [10.26, 2.956, 9.054], [2.582, 0.539, 6.846], [6.294, 7.138, 6.903], [3.046, 9.562, 10.479], [7.734, 7.048, 6.222], [3.374, 8.283, 12.648], [8.419, 3.89, 10.638], [8.555, 4.282, 12.218], [9.981, 4.118, 12.88], [1.646, 6.002, 12.498], [1.565, 1.157, 10.745], [10.331, 5.324, 7.835], [5.065, 2.692, 10.891], [0.783, 5.203, 10.203], [8.763, 2.676, 9.606], [5.554, 4.462, 13.416], [3.7, 4.014, 6.155], [6.047, 8.764, 9.385], [5.234, 2.16, 20.905], [1.814, 7.244, 23.08], [5.312, 0.561, 24.608], [0.064, 0.874, 22.782], [5.311, 3.368, 24.546], [1.835, 7.443, 20.979], [8.815, 1.994, 23.075], [5.125, 0.826, 19.033], [0.056, 10.16, 18.767], [1.812, 0.561, 24.603], [3.593, 3.569, 20.452], [8.587, 9.908, 20.383], [5.316, 8.621, 24.554], [5.315, 7.245, 23.085], [3.617, 7.267, 18.894], [9.983, 1.957, 15.337], [3.565, 9.909, 24.18], [8.574, 0.722, 17.336], [0.066, 9.911, 24.178], [6.998, 1.843, 19.097], [3.564, 0.875, 22.788], [8.814, 5.808, 24.605], [5.309, 5.807, 24.608], [7.068, 8.653, 22.603], [1.79, 0.838, 19.243], [0.064, 6.127, 22.786], [8.884, 0.981, 19.286], [5.294, 7.366, 20.962], [1.812, 5.807, 24.601], [3.564, 6.128, 22.785], [1.81, 3.368, 24.541], [7.063, 6.129, 22.793], [0.054, 2.198, 18.931], [3.557, 3.397, 22.591], [0.061, 4.657, 24.17], [6.807, 7.456, 18.779], [0.064, 8.648, 22.6], [1.758, 5.062, 16.862], [0.198, 3.611, 20.412], [3.56, 4.658, 24.172], [5.313, 1.993, 23.079], [8.806, 2.582, 20.832], [6.944, 4.666, 18.936], [7.065, 9.911, 24.184], [3.414, 10.047, 18.958], [1.813, 1.993, 23.072], [7.133, 8.475, 20.461], [1.817, 8.619, 24.549], [8.812, 3.369, 24.544], [0.059, 3.399, 22.587], [1.83, 5.821, 18.675], [5.382, 6.048, 19.322], [0.177, 8.586, 20.365], [5.147, 0.665, 17.108], [7.062, 3.402, 22.593], [7.064, 0.878, 22.794], [8.816, 8.62, 24.558], [10.349, 4.956, 19.027], [5.57, 9.793, 20.237], [7.062, 4.658, 24.177], [6.851, 3.386, 20.459], [3.499, 8.642, 20.439], [8.926, 7.459, 20.934], [8.819, 0.562, 24.605], [10.463, 0.47, 16.582], [1.794, 2.219, 20.894], [5.274, 4.714, 20.868], [3.874, 4.736, 18.696], [10.196, 6.378, 14.971], [3.572, 8.651, 22.598], [1.72, 9.922, 20.718], [8.815, 7.247, 23.086], [7.687, 5.647, 12.418], [10.397, 9.283, 15.695], [9.348, 7.326, 17.069], [0.04, 8.314, 13.163], [0.765, 7.576, 18.643], [3.659, 3.04, 16.564], [1.843, 0.878, 17.127], [10.005, 1.834, 13.244], [3.18, 6.648, 14.735], [5.469, 6.942, 13.082], [2.985, 8.857, 16.664], [3.504, 2.133, 18.978], [6.585, 0.009, 15.24], [3.635, 0.872, 12.3], [8.622, 3.582, 17.017], [1.299, 5.215, 14.47], [1.933, 4.723, 20.453]]}, "structure_after_r2SCAN": {"cell_angstrom": [10.5, 10.5, 30.0], "elements": "O O O O O Si O Si O O O O Si O Si O Si O Si O O O O Si O Si Si Si O Si O O O Si O Si Si O Si Si O O Si O O Si O Si O O O O O O O Si Si O O O O Si O O O O O O Si O O Si O Hf O O O O Hf Hf O O Hf O O Hf O O Hf O Hf O O O O O Hf O Hf O O O O O O O Hf O O O Hf Hf Hf O O Hf O Hf Hf O O O Hf Hf Hf O O O O O O Hf Hf Hf O O Hf O O O O O O Hf O O Ba Ba O Ba O Tb O O Ba O Ba O Ba Tb O", "tags": "00010111010101100110000000010110111000000010110111001100010111111011110112222121121122112121222212112222122121122112121222111122211211121111121211111111111111111", "positions_angstrom": [[1.98, 3.914, 8.152], [7.871, 2.614, 8.27], [5.545, 5.747, 6.774], [5.227, 8.192, 10.611], [4.013, 0.08, 6.193], [2.161, 1.054, 12.381], [3.218, 4.333, 10.752], [2.187, 5.572, 10.976], [9.98, 6.447, 5.392], [5.499, 1.861, 13.573], [4.756, 4.007, 8.541], [6.286, 0.441, 11.617], [0.583, 4.335, 8.881], [7.401, 9.506, 9.893], [4.299, 7.288, 13.804], [0.914, 9.46, 9.131], [7.845, 2.907, 6.655], [1.155, -0.07, 12.956], [2.065, -0.016, 9.714], [8.814, 4.104, 6.133], [8.344, 1.584, 5.819], [6.611, 7.559, 8.451], [1.002, 4.284, 5.738], [5.262, 9.753, 6.81], [1.362, 9.98, 6.617], [8.335, 0.04, 6.341], [10.143, 5.045, 6.232], [6.488, 3.1, 13.998], [5.351, 8.254, 6.186], [6.211, 5.503, 12.338], [6.742, 3.058, 15.535], [2.798, 0.661, 8.445], [7.821, 2.898, 13.025], [7.772, 0.033, 11.1], [1.819, 2.379, 13.244], [9.176, 7.733, 6.03], [5.084, 4.227, 6.972], [10.095, 8.07, 7.327], [2.203, 3.553, 6.564], [0.196, 9.522, 7.682], [6.27, 3.27, 6.404], [4.989, 9.603, 8.397], [5.126, 1.468, 12.018], [9.394, 0.018, 7.597], [8.654, 1.282, 10.468], [4.698, 4.031, 10.181], [2.123, 1.965, 6.259], [3.663, 8.132, 11.023], [8.658, 10.094, 12.362], [5.708, 5.148, 10.828], [6.756, 10.362, 6.681], [8.835, 9.25, 5.412], [2.921, 6.875, 10.316], [4.793, 8.355, 14.883], [10.26, 2.956, 9.054], [2.582, 0.539, 6.846], [6.294, 7.138, 6.903], [3.021, 9.478, 10.476], [7.734, 7.048, 6.222], [3.449, 8.083, 12.612], [8.361, 3.832, 10.592], [8.643, 4.096, 12.176], [10.119, 3.776, 12.649], [1.68, 5.888, 12.43], [1.65, 1.149, 10.772], [10.331, 5.324, 7.835], [5.102, 2.596, 10.862], [0.824, 5.205, 10.177], [8.774, 2.642, 9.587], [5.702, 4.364, 13.37], [3.7, 4.014, 6.155], [6.047, 8.764, 9.36], [5.284, 1.21, 20.474], [1.86, 6.251, 22.65], [5.357, -0.432, 24.177], [0.109, -0.118, 22.351], [5.356, 2.375, 24.115], [1.864, 6.454, 20.516], [8.86, 1.001, 22.644], [5.147, -0.029, 18.643], [0.158, 9.285, 18.32], [1.857, -0.431, 24.172], [3.655, 2.665, 20.046], [8.668, 8.924, 19.878], [5.361, 7.628, 24.123], [5.36, 6.252, 22.654], [3.619, 6.374, 18.491], [9.848, 1.386, 15.106], [3.61, 8.917, 23.749], [8.582, -0.485, 16.898], [0.111, 8.919, 23.747], [7.063, 0.89, 18.707], [3.609, -0.117, 22.357], [8.86, 4.816, 24.174], [5.355, 4.815, 24.177], [7.113, 7.66, 22.172], [1.853, -0.083, 18.844], [0.109, 5.135, 22.355], [8.895, 0.04, 18.808], [5.354, 6.401, 20.525], [1.858, 4.815, 24.17], [3.609, 5.136, 22.354], [1.856, 2.376, 24.11], [7.109, 5.136, 22.362], [0.022, 1.315, 18.409], [3.603, 2.405, 22.16], [0.107, 3.664, 23.739], [6.855, 6.544, 18.336], [0.109, 7.656, 22.169], [1.749, 4.301, 16.547], [0.238, 2.621, 20.024], [3.605, 3.665, 23.741], [5.358, 1.001, 22.648], [8.872, 1.581, 20.432], [7.069, 3.775, 18.608], [7.11, 8.918, 23.753], [3.479, 9.167, 18.525], [1.858, 1.0, 22.641], [7.17, 7.528, 20.038], [1.862, 7.626, 24.118], [8.858, 2.377, 24.113], [0.104, 2.406, 22.156], [1.825, 4.985, 18.407], [5.457, 5.088, 18.896], [0.199, 7.656, 19.952], [5.234, 0.187, 16.738], [7.107, 2.41, 22.162], [7.109, -0.114, 22.363], [8.861, 7.628, 24.126], [10.395, 4.085, 18.786], [5.62, 8.849, 19.786], [7.107, 3.666, 23.746], [6.932, 2.435, 20.043], [3.573, 7.722, 20.002], [8.955, 6.5, 20.523], [8.864, -0.431, 24.174], [10.513, -0.142, 16.212], [1.786, 1.233, 20.477], [5.341, 3.764, 20.456], [3.914, 3.848, 18.314], [10.207, 5.791, 14.832], [3.618, 7.659, 22.167], [1.795, 8.946, 20.286], [8.86, 6.255, 22.655], [7.86, 5.51, 12.424], [10.632, 8.716, 15.257], [9.172, 7.083, 16.671], [0.098, 7.93, 12.893], [0.69, 6.687, 18.221], [3.63, 2.191, 16.161], [1.903, 0.131, 16.738], [10.001, 1.484, 13.017], [3.354, 6.17, 14.477], [5.656, 6.854, 12.956], [2.698, 7.943, 16.368], [3.518, 1.246, 18.604], [6.66, -0.433, 14.925], [3.741, 0.722, 12.284], [9.048, 3.39, 16.697], [1.403, 4.699, 14.255], [1.978, 3.742, 20.088]]}, "notes_on_the_results": {"known_limit": "Where our DFT code holds a lanthanide's 4f shell in the core, it uses pslibrary's PAW files with an added f projector. That projector was set by agreement with VASP, so a repeat in VASP isn't wholly independent. "}, "run_times": ["melt and quench of 2 cells with the learned potential PET-MAD, 64 runs (161 atoms): 2,252 to 5,806 s each on 4 vCPUs (AMD EPYC, Intel Xeon).", "r²SCAN relaxation in our DFT code, 127 runs (161 atoms): 147 to 1,047 s each on 16 vCPUs (AMD EPYC, Intel Xeon).", "HSE06 single point in our DFT code, 4 runs (161 atoms): 501 to 868 s each on 16 vCPUs (AMD EPYC, Intel Xeon)."]}